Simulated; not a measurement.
{"formula": "Sr6CdZr(BO3)6", "space_group": "R-3", "property": "elastic stiffness", "method": {"name": "r²SCAN, from the stresses under strains of about 1% with the atoms relaxed, at 0 K", "program": "dft", "known_error": "In our tests of r²SCAN on semiconductors and insulators without moments, the bulk modulus was typically 6% from the measured one (167 crystals), and the shear modulus 4%, mostly too high (57)."}, "notes": ["The constants are the independent ones, in Voigt's notation, with x along a and y in the plane of a and b.", "The first three moduli are a polycrystal's, as Hill's means of Reuss's and Voigt's bounds, and they give the sound speeds and the Debye temperature. The hydrostatic bulk modulus is a single crystal's, in the limit of zero pressure. The minimum conductivity is Cahill's estimate of what vibrations alone would carry in the same solid fully disordered, at high temperature, and isn't the crystal's.", "An elastically stable crystal can still have unstable vibrations.", "The remaining notes are on the crystal's structure and ground state.", "The gap in r²SCAN is typically 20 to 30% too narrow, by our tests."], "values": {"bulk_modulus_GPa": 77.0, "shear_modulus_GPa": 41.5, "young_modulus_GPa": 105, "poisson_ratio": 0.27, "elastically_stable": true, "elastic_constants_GPa": {"C11": 118, "C12": 42.1, "C13": 54.4, "C33": 168, "C44": 46.4, "C14": -1.8, "C15": 11.0}, "density_g_per_cm3": 4.45, "hydrostatic_bulk_modulus_GPa": 75.5, "bulk_modulus_bounds_GPa": [75.5, 78.5], "shear_modulus_bounds_GPa": [39.9, 43.1], "universal_anisotropy_index": 0.44, "bulk_over_shear_modulus": 1.86, "young_moduli_along_x_y_z_GPa": [90.5, 90.5, 131], "linear_compressibilities_along_x_y_z_per_TPa": [5.4, 5.4, 2.46], "longitudinal_sound_speed_km_per_s": 5.45, "transverse_sound_speed_km_per_s": 3.05, "mean_sound_speed_km_per_s": 3.4, "debye_temperature_K": 434, "minimum_lattice_thermal_conductivity_W_per_m_K": 1.2}, "structure": {"cell": {"a": 12.232, "c": 9.343}, "sites": [["Sr", "18f", 0.0346, 0.4669, 0.3131], ["Cd", "3a", 0, 0, 0], ["Zr", "3b", 0, 0, 0.5], ["B", "18f", 0.0602, 0.1954, 0.2358], ["O", "18f", 0.0087, 0.265, 0.188], ["O", "18f", 0.0315, 0.8667, 0.1527], ["O", "18f", 0.0456, 0.1605, 0.381]], "relaxed_in": "r²SCAN", "starting_structure": "a calculated one from the Materials Cloud three-dimensional crystals database, as copied in the data set Massive Atomic Diversity"}, "ground_state": {"method": "r²SCAN", "program": "dft", "energy_above_hull_meV_per_atom": 0, "magnetic_order": "none"}, "run_times": {"this_property": ["r²SCAN relaxation in a fixed cell for the elastic constants, 3 runs (32 atoms, 54 k-points): from 32 s to 36 s (both of those: 6 steps) on 16 vCPUs (AMD EPYC), summing to 1.7 min.", "r²SCAN relaxation in a fixed cell for the elastic constants, 2 runs (32 atoms, 54 k-points): 28 s (3 steps) and 82 s (5 steps) on 4 vCPUs (Intel Xeon 6975P-C).", "Together these used 35 vCPU-minutes."]}}